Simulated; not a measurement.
{"formula": "RuIr5Ga6", "space_group": "Immm", "property": "Mössbauer parameters", "of": {"nucleus": "193Ir"}, "method": {"name": "r²SCAN", "program": "dft", "known_error": "These runs use's own PAW data, which differ from the ground state's."}, "notes": ["Spin–orbit coupling is left out, which can move the gradients at and beside Ir. In our tests it moved some heavy elements' by next to nothing, and Bi's in Bi₂Se₃ by over half."], "caution": "Some of these results are doubtful; see the notes after them.", "structure": {"cell": {"a": 4.265, "b": 6.036, "c": 12.8}, "sites": [["Ru", "2a", 0, 0, 0], ["Ir", "2d", 0.5, 0, 0.5], ["Ir", "4i", 0, 0, 0.3335], ["Ir", "4j", 0.5, 0, 0.1693], ["Ga", "4h", 0, 0.2546, 0.5], ["Ga", "8l", 0, 0.2476, 0.1648]], "relaxed_in": "r²SCAN", "starting_structure": "a calculated one from the Alexandria database"}, "values": {"sites": {"Ir1": {"isomer_shift_mm_per_s": -1.17, "quadrupole_splitting_mm_per_s": -1.06, "Vzz_1e21_V_per_m2": -6.9, "asymmetry": 0.01, "Vzz_axis": "along b"}, "Ir2": {"isomer_shift_mm_per_s": -1.23, "quadrupole_splitting_mm_per_s": 0.26, "Vzz_1e21_V_per_m2": 1.52, "asymmetry": 0.75, "Vzz_axis": "along b"}, "Ir3": {"isomer_shift_mm_per_s": -1.15, "quadrupole_splitting_mm_per_s": 0.56, "Vzz_1e21_V_per_m2": 3.62, "asymmetry": 0.06, "Vzz_axis": "along b"}}, "mean_isomer_shift_mm_per_s": -1.19}, "ground_state": {"method": "r²SCAN", "program": "dft", "energy_above_hull_meV_per_atom": 0, "magnetic_order": "none"}, "notes_on_the_results": {"notes": ["The parameters are for atoms at rest. Velocities are for the γ ray of 73 keV. The splitting has the sign of eQVzz, for the ground level's tabulated quadrupole moment Q of +751 mb (Stone, IAEA, INDC(NDS)-0833, 2021). A site's number counts its element's sites in the structure's order.", "At Ir2, a coarser mesh of k-points changes the quadrupole splitting by 0.05 mm/s.", "At Ir3, a coarser mesh of k-points changes the quadrupole splitting by 0.04 mm/s.", "By Löwdin's projections in the DFT code, Ir1's d orbitals hold 8.14 electrons, and dxy + dx²−y² − (dxz + dyz)/2 − dz² is 0.00, with z along the axis of Vzz; Ir2's d orbitals hold 8.14 electrons, and dxy + dx²−y² − (dxz + dyz)/2 − dz² is 0.00, with z along the axis of Vzz; Ir3's d orbitals hold 8.14 electrons, and dxy + dx²−y² − (dxz + dyz)/2 − dz² is 0.00, with z along the axis of Vzz. These counts move charge from anions to cations, so they compare only between sites with like neighbours, and to about 0.03 electron. A positive imbalance makes Vzz more positive, but uneven p orbitals, which aren't counted, often outweigh it.", "The isomer shift is against Ir metal, from the density at the nucleus by a straight line that is fitted to the measured shifts of 7 sites. So few sites make the known error itself unsure, and five of them are complex ions, which we calculated in salts of our own choice."]}, "run_times": {"this_property": ["r²SCAN single point with electric field gradients (12 atoms, 1,125 k-points): 47 s on 4 vCPUs (Intel Xeon).", "r²SCAN single point with electric field gradients on a coarser k-mesh as a check (12 atoms, 540 k-points): 28 s on 4 vCPUs (Intel Xeon).", "r²SCAN single point (12 atoms, 540 k-points): 75 s on 4 vCPUs (Intel Xeon).", "Together these used 10 vCPU-minutes."]}}